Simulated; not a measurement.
{"formula": "CsSnI3", "space_group": "Pnma", "property": "the band gap in LAK, TASK, mTASK or HLE17, semilocal stand-ins for a hybrid", "method": {"name": "a meta-GGA made for gaps, starting from the crystal as relaxed in r²SCAN+rVV10", "program": "VASP 6.6.1", "settings": {"functional": "TASK"}, "run_in": "TASK", "in_general": "Each meta-GGA is self-consistent on the ground state's structure and magnetic order, without spin–orbit coupling. Against measured gaps, our mean signed errors for s–p semiconductors and for insulators over 4.5 eV were: TASK +0.1 and −0.5 eV, mTASK +0.4 and +0.5, LAK −0.2 and −2.4, HLE17 −0.3 and −1.7, and r²SCAN −0.6 and −2.5. All were low for oxides with empty d shells, and TASK averaged −0.7 in oxides and fluorides. VASP gives the levels, and our own scripts find the band edges. Any check in GPAW calls Libxc through a wrapper of our own for LAK and HLE17, and makes some of its PAW files afresh.", "caveats": ["Two forms have this group. This is the yellow one, and the black perovskite is calculated apart."]}, "values": {"band_gap_in_TASK_in_eV": 3.06, "excess_of_the_least_direct_gap_over_the_band_gap_in_TASK_in_eV": 0.07}, "structure": {"cell": {"a": 10.393, "b": 4.711, "c": 17.707}, "sites": [["Cs", "4c", 0.0856, 0.25, 0.1694], ["Sn", "4c", 0.3442, 0.25, 0.9383], ["I", "4c", 0.204, 0.25, 0.791], ["I", "4c", 0.3349, 0.25, 0.4993], ["I", "4c", 0.4678, 0.25, 0.1183]], "relaxed_in": "r²SCAN+rVV10", "starting_structure": "a measured one from the Crystallography Open Database"}, "notes_on_the_results": {"notes": ["Band gap in TASK, by VASP, on the structure that r²SCAN+rVV10 gave: 3.06 eV, indirect, from a point near k = (0, 0.17, 0) to the zone-boundary point k = (0.5, 0, 0.5). The least direct gap is 3.13 eV, at a point near k = (0.34, 0, 0). Here k is in the reciprocal axes of the conventional cell.", "Band gap in r²SCAN+rVV10 itself, by our DFT code in the ground state: 2.30 eV, indirect, from a point near k = (0, 0.17, 0) to a point near k = (0.46, 0, 0)."]}, "run_times": {"this_calculation": ["VASP, TASK ground state and band-edge search (20 atoms, 12 k-points): 9.8 min on 16 vCPUs (Intel Xeon)."]}}